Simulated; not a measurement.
{"formula": "CuAsP", "space_group": "P2_1/c", "property": "relaxed structure and formation energy", "method": {"name": "r²SCAN", "program": "dft", "known_error": "On compounds other than oxides and halides in our tests, it missed measured formation enthalpies by 0.06 eV per atom and volumes by 1.6% on average. Its competing phases and elements may have used one too. Put on one zero, their energies agreed within 0.13 meV per atom in nine of ten, but about one magnetic run in fifty ended in another state."}, "notes": ["A learned potential took the relaxation's first steps, and DFT finished it. No distortion of lower symmetry was looked for, except any that an order of spins or orbitals brings, so the crystal may be unstable against one.", "The hull is built from a list of measured and predicted phases of these elements, in the same method. Most of those were relaxed by a learned potential and then loosely by DFT, which in a few left the potential's cell as it was.", "In our tests the cohesive energies of 22 transition metals missed by 0.4 eV per atom on average, and a compound carries its elements' errors in proportion.", "The formation energy is relative to fcc Cu, black As (not its usual form) and black P (measured enthalpies usually start from red P or else from white P, which lies higher).", "Our list of phases has no other structure of this formula, so none was compared."], "structure": {"cell": {"a": 5.929, "b": 4.973, "c": 7.771, "beta": 111.3}, "sites": [["Cu", "4e", 0.1603, 0.0477, 0.4378], ["As", "4e", 0.2349, 0.7148, 0.7024], ["P", "4e", 0.4106, 0.1173, 0.0777]], "relaxed_in": "r²SCAN", "before_relaxation": {"source": "a calculated one, made by putting other elements into a structure from the Materials Project or the Crystallography Open Database and relaxing it with the learned potential PET-OMat", "space_group": "P2_1/c", "cell": {"a": 5.99, "b": 5.012, "c": 7.81, "beta": 111}, "sites": [["Cu", "4e", 0.1622, 0.0445, 0.4392], ["As", "4e", 0.2349, 0.714, 0.7022], ["P", "4e", 0.4102, 0.1194, 0.0758]]}}, "values": {"formation_energy_eV_per_atom": -0.076, "energy_above_hull_meV_per_atom": 23, "cohesive_energy_eV_per_atom": 3.46, "band_gap_eV": 0.79, "gap_is_direct": false, "least_direct_gap_eV": 0.9, "density_g_per_cm3": 5.27, "volume_Å3_per_atom": 17.79, "magnetic_order": "none", "dimensions_of_bonding": 3, "is_polar": false, "nearest_neighbours_Å": {"P–P": 2.21, "Cu–P": 2.23, "As–P": 2.33}, "neighbours": {"Cu": "1 P at 2.23 Å, 3 As (1 at 2.42, 1 at 2.49 and 1 at 2.55 Å) and 1 Cu at 2.47 Å [CuPAs₃ tetrahedron, angles 102 to 121°]", "As": "2 P at 2.33 and 2.34 Å and 3 Cu (1 at 2.42, 1 at 2.49 and 1 at 2.55 Å)", "P": "1 P at 2.21 Å, 1 Cu at 2.23 Å and 2 As at 2.33 and 2.34 Å"}, "lowest_mixture_of_other_formulas": [{"formula": "CuAs10", "space_group": "P-1", "share_of_atoms": 0.367, "formation_energy_eV_per_atom": -0.011, "structure_is_by_analogy": true}, {"formula": "CuP2", "space_group": "P2_1/c", "share_of_atoms": 0.367, "formation_energy_eV_per_atom": -0.169, "structure_is_from": "the Materials Project"}, {"formula": "Cu2P", "space_group": "Fm-3m", "share_of_atoms": 0.267, "formation_energy_eV_per_atom": -0.123, "structure_is_from": "Alexandria"}], "energy_above_that_mixture_meV_per_atom": 23}, "notes_on_the_results": {"notes": ["No moments survive from a start with parallel spins.", "The band gap is indirect, from a point near k = (0.03, 0.31, −0.03) to a point near k = (0.05, 0, 0.2). The least direct gap lies at a point near k = (0, 0, 0.22). Here k is in the reciprocal axes of the conventional cell.", "At its size, the gap in r²SCAN is typically 20 to 40% too narrow, by our tests, and can be under half the real one."]}, "run_times": {"relaxation_and_ground_state": ["The learned potential PET-MAD, first guess at the structure, which DFT may not use (12 atoms): 15 s on 4 vCPUs (AMD EPYC).", "r²SCAN single point, 2 runs (12 atoms): 17 s (40 k-points, spin-polarised) and 24 s (200 k-points) on 4 vCPUs (AMD EPYC).", "r²SCAN relaxation (12 atoms, 40 k-points, 6 steps): 20 s on 4 vCPUs (AMD EPYC).", "r²SCAN single point with band energies, 2 runs (12 atoms, 120 k-points): 9 s (bands at 46 k-points) and 15 s (bands at 182 k-points) on 16 vCPUs (AMD EPYC).", "r²SCAN single point with band energies, 2 runs (12 atoms, 120 k-points): 19 s (bands at 20 k-points) and 20 s (bands at 10 k-points) on 4 vCPUs (AMD EPYC).", "Together these used 14 vCPU-minutes."]}}